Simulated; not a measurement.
{"title": "Pt dissolved in MoP", "series": ["Guests in MoP, between the sites", "Guests in MoP, on the Mo site", "Guests in MoP, on the P site", "Pt in conducting borides, oxides and phosphides, between the sites", "Pt in conducting borides, oxides and phosphides, on a metal's site", "Pt in conducting borides, oxides and phosphides, on a non-metal's site"], "method": "Plane-wave PAW DFT in our DFT code, in a neutral periodic cell of the ideal crystal, of fixed size, at 0 K, with no zero-point energy or spin–orbit coupling. The learned potential PET-OMat-S 1.0 proposed starting structures, and gives none of the values. r²SCAN relaxed them with quicker settings: a 2×2×2 k-mesh, a smearing of 0.2 eV, coarser grids, larger cores for a host's late metals, and plane waves that fade out around 390 eV. r²SCAN's energies are single points at those structures, on a 5×5×5 mesh (interpolated from a coarser one) with that cutoff at 570 eV and a search for lower electronic and magnetic states, and are extrapolated from a smearing of 0.1 eV to none. PBEsol, RPBE and optB86b-vdW gave single points on the coarse mesh, with spin only where r²SCAN has moments and with those structures stretched to each one's own lattice, and take r²SCAN's correction for the mesh.", "definitions": "A solution energy is that of putting one guest atom in the crystal, and is positive where that costs energy. The guest comes from face-centred cubic Pt. A removed host atom goes to a reservoir at either of two limits. Each is where the host meets that pure element (body-centred cubic Mo; black P) or, if that comes first, where the other element's vacancies cost nothing. Each method has its own limits, which are named as in r²SCAN. These are outer bounds, which ignore antisites, the host's other compounds and any that the guest would form. A relaxation volume is by how much the defect would swell the crystal at a fixed shape (which the bulk modulus also assumes), from the cell's pressure. The strain energy is roughly what that swelling would take off the solution energy, and hasn't been taken off. A route's highest saddle includes the making of any vacancy, and so is its activation energy in equilibrium, along its easiest direction. Routes and sites that aren't listed aren't compared, and may be lower.", "known_errors": "These solution energies haven't been checked against measurements. Interstitials' barriers in compounds haven't been checked against measurements. In compounds, activation energies were on average 51% off the measured ones, and 9 of 10 were too high. That misses our mark for the values. In tests, a final mesh 1.6 times as dense moved 9 solution energies by 0.03 eV on average (0.9% of their size, and 0.06 eV at most). Cells of twice the size moved 15 solution energies by 0.05 eV on average (1.4% of their size, and 0.19 eV at most). VASP in our DFT code's place moved 9 solution energies by 0.01 eV on average (0.3% of their size, and 0.03 eV at most).", "doubts": ["Some of these results are doubtful; see the notes after them."], "host": {"name": "MoP", "structure": "WC type", "space_group": "P-6m2 (187)", "r²SCAN lattice constants, Å": [3.236, 3.236, 3.181], "r²SCAN bulk modulus, GPa": 233, "supercell": "128 sites, at least 12.73 Å from their images", "formation energy, eV per atom": {"r²SCAN": -0.71, "PBEsol": -0.76, "RPBE": -0.63, "optB86b-vdW": -0.69}, "r²SCAN mean Bader charges, e": {"Mo": 0.81, "P": -0.81}, "r²SCAN chemical potentials, in eV from the pure elements'": {"Mo-rich": {"Mo": 0.0, "P": -1.41}, "P-rich": {"Mo": -1.41, "P": 0.0}}}, "sites": {"on the Mo site": {"solution energy, eV": {"against pure Mo": {"r²SCAN": 2.14, "PBEsol": 2.15, "RPBE": 2.01, "optB86b-vdW": 2.1}, "Mo-rich": {"r²SCAN": 2.14, "PBEsol": 2.15, "RPBE": 2.01, "optB86b-vdW": 2.1}, "P-rich": {"r²SCAN": 0.72, "PBEsol": 0.62, "RPBE": 0.76, "optB86b-vdW": 0.72}}, "agreement": "r²SCAN, PBEsol, RPBE and optB86b-vdW put its value against pure Mo from 2.01 to 2.15 eV, a spread of 7% of r²SCAN's value.", "in r²SCAN": {"guest's nearest atoms' distances, Å": {"P": [2.39, 2.39, 2.4, 2.61, 2.61, 2.62], "Mo": [2.98]}, "guest's Bader charge, e": -0.32, "guest's Bader volume, Å³": 17.2, "guest's moment, μB": 0.0, "relaxation volume, Å³": 3.1, "those distances in the perfect crystal, Å": {"P": [2.45, 2.45, 2.45, 2.45, 2.45, 2.45], "Mo": [3.18, 3.18]}, "guest's distance from the site, Å": 0.22, "largest move of a host atom, Å": 0.08, "strain energy of the fixed cell, eV": 0.0, "atoms around the guest (x y z from it, Å)": "P 0.01 1.92 1.43; P -1.66 -0.96 1.43; P 1.66 -0.96 1.43; P 0.01 1.85 -1.85; P -1.60 -0.93 -1.85; P 1.61 -0.93 -1.85; Mo 0.01 -0.01 2.98; Mo -1.62 2.81 -0.22; Mo -3.24 -0.01 -0.22; Mo 1.63 2.81 -0.22; Mo -1.62 -2.82 -0.22; Mo 3.26 -0.01 -0.22; Mo 1.64 -2.82 -0.22; Mo 0.01 -0.01 -3.43"}}, "on the P site": {"solution energy, eV": {"against pure P": {"r²SCAN": 3.11, "PBEsol": 3.2, "RPBE": 2.83, "optB86b-vdW": 2.98}, "Mo-rich": {"r²SCAN": 1.7, "PBEsol": 1.68, "RPBE": 1.57, "optB86b-vdW": 1.61}, "P-rich": {"r²SCAN": 3.11, "PBEsol": 3.2, "RPBE": 2.83, "optB86b-vdW": 2.98}}, "agreement": "r²SCAN, PBEsol, RPBE and optB86b-vdW put its value against pure P from 2.83 to 3.20 eV, a spread of 12% of r²SCAN's value.", "in r²SCAN": {"guest's nearest atoms' distances, Å": {"Mo": [2.57, 2.57, 2.57, 2.57, 2.57, 2.58], "P": [3.08, 3.09, 3.24, 3.24, 3.24, 3.24, 3.25, 3.25]}, "guest's Bader charge, e": -0.89, "guest's Bader volume, Å³": 18.4, "guest's moment, μB": 0.0, "relaxation volume, Å³": 6.9, "those distances in the perfect crystal, Å": {"Mo": [2.45, 2.45, 2.45, 2.45, 2.45, 2.45], "P": [3.18, 3.18]}, "guest's distance from the site, Å": 0.01, "largest move of a host atom, Å": 0.13, "strain energy of the fixed cell, eV": 0.02, "atoms around the guest (x y z from it, Å)": "Mo -1.72 0.99 -1.64; Mo -1.72 0.99 1.64; Mo 0.01 -1.98 1.64; Mo 1.72 0.99 -1.64; Mo 0.01 -1.99 -1.64; Mo 1.72 0.99 1.64; P 0.00 0.00 -3.08; P 0.00 0.00 3.09; P -1.62 2.81 0.00; P -3.24 0.00 0.00; P -1.61 -2.81 0.00; P 1.63 2.80 0.00; P 1.62 -2.81 0.00; P 3.25 0.00 0.00"}}, "added, as an interstitial": {"solution energy, eV": {"r²SCAN": 5.52, "PBEsol": 5.58, "RPBE": 5.29, "optB86b-vdW": 5.49}, "agreement": "r²SCAN, PBEsol, RPBE and optB86b-vdW put it from 5.29 to 5.58 eV, a spread of 5% of r²SCAN's value.", "in r²SCAN": {"form": "The guest lies off the sites, 1.87 Å from the nearest.", "guest's nearest atoms' distances, Å": {"P": [2.16, 2.16, 2.16], "Mo": [2.63, 2.63, 2.63, 2.63, 2.63, 2.63]}, "guest's Bader charge, e": -1.24, "guest's Bader volume, Å³": 16.0, "guest's moment, μB": 0.0, "relaxation volume, Å³": 23.6, "atoms around the guest (x y z from it, Å)": "P 1.86 1.08 0.00; P -0.01 -2.16 0.00; P -1.87 1.08 0.00; Mo 1.77 -1.02 1.65; Mo 1.77 -1.02 -1.65; Mo -1.78 -1.02 1.65; Mo 0.00 2.05 1.65; Mo -1.78 -1.02 -1.65; Mo 0.00 2.05 -1.65", "strain energy of the fixed cell, eV": 0.22}}}, "compared": {"Mo-rich": {"lowest of these sites": {"r²SCAN": "P site", "PBEsol": "P site", "RPBE": "P site", "optB86b-vdW": "P site"}, "each route's highest saddle over the guest on its lowest site, eV": {"as an interstitial": {"r²SCAN": 5.79, "PBEsol": 5.71, "RPBE": 5.53, "optB86b-vdW": 5.74}, "by Mo vacancies": {"r²SCAN": 6.18, "PBEsol": 6.55, "RPBE": 5.86, "optB86b-vdW": 6.23}, "by P vacancies": {"r²SCAN": 3.35, "PBEsol": 3.26, "RPBE": 2.99, "optB86b-vdW": 3.32}}, "lowest of these routes": {"r²SCAN": "by P vacancies", "PBEsol": "by P vacancies", "RPBE": "by P vacancies", "optB86b-vdW": "by P vacancies"}}, "P-rich": {"lowest of these sites": {"r²SCAN": "Mo site", "PBEsol": "Mo site", "RPBE": "Mo site", "optB86b-vdW": "Mo site"}, "each route's highest saddle over the guest on its lowest site, eV": {"as an interstitial": {"r²SCAN": 6.77, "PBEsol": 6.77, "RPBE": 6.35, "optB86b-vdW": 6.63}, "by Mo vacancies": {"r²SCAN": 4.33, "PBEsol": 4.55, "RPBE": 4.17, "optB86b-vdW": 4.38}, "by P vacancies": {"r²SCAN": 7.15, "PBEsol": 7.36, "RPBE": 6.32, "optB86b-vdW": 6.95}}, "lowest of these routes": {"r²SCAN": "by Mo vacancies", "PBEsol": "by Mo vacancies", "RPBE": "by Mo vacancies", "optB86b-vdW": "by Mo vacancies"}}}, "notes_on_the_results": {"doubts": ["The route by Mo vacancies has doubts, which its own record lists."]}, "run_times": ["r²SCAN relaxation of the perfect supercell, in our DFT code (128 atoms): 72 s on 16 vCPUs (AMD EPYC).", "r²SCAN single points at the full cutoff, on the fine mesh with a search for lower electronic states, and on the coarse mesh, in our DFT code, 6 runs (128 to 129 atoms): 41 to 45 s each on one H100.", "single points in PBEsol, RPBE, optB86b-vdW, in our DFT code, 4 runs (128 to 129 atoms): 12 to 24 s each on one H100.", "relaxations of a reference crystal or molecule in each functional, in our DFT code, 8 runs (1 to 8 atoms): 12 to 364 s each on 8 vCPUs (AMD EPYC, AMD EPYC 9755, Intel Xeon, Intel Xeon Platinum 8488C).", "a search for single sites' forms with the learned potential PET-OMat-S 1.0, which only proposes structures, 2 runs (128 atoms): 43 to 56 s each on 4 vCPUs (Intel Xeon).", "r²SCAN relaxations of one site, in our DFT code, 2 runs (128 atoms): 101 to 265 s each on 8 vCPUs (AMD EPYC 9755).", "a search for forms and paths with the learned potential PET-OMat-S 1.0, which only proposes structures (129 atoms): 1,448 s on 8 vCPUs (AMD EPYC).", "a stretch of the search for the lowest path, which is many r²SCAN relaxations and elastic bands, in our DFT code (129 atoms): 170 s on one H100."]}